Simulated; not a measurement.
{"formula": "V6Mn5Ge", "space_group": "Immm", "property": "relaxed structure and formation energy", "method": {"name": "r²SCAN", "program": "dft", "known_error": "On magnetic metals in our tests, it missed measured formation enthalpies by 0.08 eV per atom and volumes by 2% on average. Its competing phases and elements may have used any of our builds. Put on one zero, their energies agreed within 0.13 meV per atom in nine of ten, but about one magnetic run in fifty ended in another state."}, "notes": ["A learned potential took the relaxation's first steps, and DFT finished it. No distortion of lower symmetry was looked for, except any that an order of spins or orbitals brings, so the crystal may be unstable against one.", "The hull is built from a list of measured and predicted phases of these elements, in the same method. Most of those were relaxed by a learned potential and then loosely by DFT, which in a few left the potential's cell as it was.", "In our tests the cohesive energies of 22 transition metals missed by 0.4 eV per atom on average, and a compound carries its elements' errors in proportion.", "The states at the Fermi level are averaged over about 0.1 eV.", "A label such as V1 counts that element's sites, in the structure's order.", "The formation energy is relative to bcc V, antiferromagnetic δ-Mn (lower in r²SCAN than its usual form) and diamond Ge.", "Our list of phases has no other structure of this formula, so none was compared.", "r²SCAN can give a metal moments that are too large, or that the real one lacks, and can choose the wrong order.", "r²SCAN's large moments on V made several metals' volumes over 5% too large in our tests."], "structure": {"cell": {"a": 4.243, "b": 6.039, "c": 12.777}, "sites": [["V", "4g", 0, 0.2429, 0], ["V", "8l", 0, 0.2526, 0.3317], ["Mn", "2b", 0, 0.5, 0.5], ["Mn", "4i", 0, 0, 0.1675], ["Mn", "4j", 0.5, 0, 0.3346], ["Ge", "2c", 0.5, 0.5, 0]], "relaxed_in": "r²SCAN", "before_relaxation": {"source": "a calculated one from the Alexandria database", "space_group": "Immm", "cell": {"a": 4.074, "b": 5.853, "c": 12.247}, "sites": [["V", "4g", 0, 0.2346, 0], ["V", "8l", 0, 0.2563, 0.3294], ["Mn", "2b", 0, 0.5, 0.5], ["Mn", "4i", 0, 0, 0.1683], ["Mn", "4j", 0.5, 0, 0.3357], ["Ge", "2c", 0.5, 0.5, 0]]}}, "values": {"formation_energy_eV_per_atom": -0.226, "energy_above_hull_meV_per_atom": 39, "cohesive_energy_eV_per_atom": 4.23, "band_gap_eV": 0.0, "states_at_fermi_level_per_eV_per_atom": 0.69, "unenhanced_sommerfeld_coefficient_mJ_per_K2_per_mol_of_atoms": 1.63, "density_g_per_cm3": 6.62, "volume_Å3_per_atom": 13.64, "magnetic_order": "ferrimagnetic", "kind_of_order_is_decided_in_this_method": true, "net_moment_μB_per_formula_unit": 0.48, "dimensions_of_bonding": 3, "is_polar": false, "nearest_neighbours_Å": {"V–Mn": 2.58, "V–Ge": 2.63}, "neighbours": {"V1": "6 Mn (2 at 2.58, 2 at 2.59 and 2 at 2.62 Å), 2 Ge at 2.63 Å and 6 V (1 at 2.93, 4 at 3.02 and 1 at 3.11 Å)", "V2": "7 Mn at 2.59 to 2.62 Å, 1 Ge at 2.64 Å and 6 V at 2.98 to 3.05 Å", "Mn1": "8 V (4 at 2.58 and 4 at 2.62 Å), 4 Mn at 3.01 Å and 2 Ge at 3.02 Å", "Mn2": "8 V at 2.59 Å and 6 Mn (4 at 3.01 and 2 at 3.02 Å)", "Mn3": "8 V (2 at 2.60, 4 at 2.61 and 2 at 2.62 Å), 2 Ge at 2.99 Å and 4 Mn (2 at 3.01 and 2 at 3.02 Å)", "Ge": "8 V (4 at 2.63 and 4 at 2.64 Å) and 6 Mn (4 at 2.99 and 2 at 3.02 Å)"}, "lowest_mixture_of_other_formulas": [{"formula": "V5Mn6Ge", "space_group": "Cmmm", "share_of_atoms": 0.5, "formation_energy_eV_per_atom": -0.252, "structure_is_from": "Alexandria"}, {"formula": "VMn", "space_group": "Pm-3m", "share_of_atoms": 0.333, "formation_energy_eV_per_atom": -0.224, "structure_is_from": "the Materials Project"}, {"formula": "V3Ge", "space_group": "Pm-3n", "share_of_atoms": 0.167, "formation_energy_eV_per_atom": -0.384, "structure_is_from": "the Materials Project"}], "energy_above_that_mixture_meV_per_atom": 39}, "run_times": {"relaxation_and_ground_state": ["The learned potential PET-OMat, first guess at the structure, which DFT may not use (12 atoms): 6 s on 4 vCPUs (AMD EPYC).", "r²SCAN single point (12 atoms, 64 k-points, spin-polarised): 39 s on 4 vCPUs (Intel Xeon).", "r²SCAN relaxation, 3 runs: from 12 s (12 atoms, 240 k-points, 7 steps) to 59 s (24 atoms, 120 k-points, spin-polarised, 8 steps) on 16 vCPUs (Intel Xeon), summing to 98 s.", "r²SCAN single point, 35 runs (12 atoms): from 13 s (243 k-points, light settings) to 1.9 min (243 k-points, spin-polarised, light settings) on 4 vCPUs (Intel Xeon), summing to 33 min.", "r²SCAN single point, 33 runs (spin-polarised): from 10 s (12 atoms, 320 k-points, light settings) to 76 s (24 atoms, 288 k-points) on 16 vCPUs (Intel Xeon), summing to 15 min.", "r²SCAN single point with band energies (12 atoms, 540 k-points, bands at 210 k-points, spin-polarised): 34 s on 16 vCPUs (Intel Xeon).", "Together these used 6.7 vCPU-hours."]}}